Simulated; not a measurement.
{"formula": "InGa2Sb3", "space_group": "Cc", "property": "point defect", "of": {"defect": "Sn on In's site"}, "method": {"name": "r²SCAN+rVV10 supercell at one k-point, searched from several starting structures in PBEsol, corrected for its size, and set against HSE06's band edges", "program": "VASP 6.6.1, with our DFT code for the band edges and the permittivity, and pydefect 0.10.1 for the correction", "known_error": "Twenty donors' levels were 0.15 eV from measured ones on average, but the seven deeper than 0.1 eV were 0.4 off and the worst 1.4; formation energies were 0.5 eV off for Schottky and Frenkel pairs, nearly all in halides, and a like calculation of neutral oxygen vacancies was 0.8 eV off."}, "notes": ["The remaining notes are on the crystal's structure and ground state.", "The ground state's two gaps alone don't show whether spin–orbit coupling has inverted the bands.", "With spin–orbit coupling a gap in r²SCAN+rVV10 is usually too narrow, unless the bands are inverted, so it needn't be nearer the real one than the gap without."], "caution": "Some of these results are doubtful; see the notes after them.", "values": {"host_band_gap_eV": 0.64, "stable_charges": [1, 0], "transition_levels": [{"charges": "+1/0", "above_valence_band_eV": 0.64, "below_conduction_band_eV": 0.0, "kind": "shallow donor"}], "formation_energy_with_fermi_level_at_valence_band_top_eV": {"+1": -0.07, "0": 0.57}, "formation_energy_with_fermi_level_in_mid_gap_eV": 0.25, "growth_for_these_energies": {"favours_the_defect": "most", "chemical_potentials_from_elements_at_0_K_eV": {"Sn": 0.0, "In": -0.39}, "in_equilibrium_with": ["the phases into which the crystal would decompose, in its place", "solid InSb from the Materials Project", "solid SnSb from the Materials Project"]}}, "structure": {"cell": {"a": 7.64, "b": 13.249, "c": 7.629, "beta": 109.3}, "sites": [["In", "4a", 0, 0.0855, 0], ["Ga", "4a", 0.0002, 0.4168, -0.0002], ["Ga", "4a", 0.4995, 0.246, 0.9993], ["Sb", "4a", 0.3652, 0.4079, 0.1119], ["Sb", "4a", 0.3684, 0.2412, 0.6294], ["Sb", "4a", 0.3898, 0.0817, 0.1312]], "relaxed_in": "r²SCAN+rVV10", "starting_structure": "a calculated one from the Alexandria database"}, "ground_state": {"method": "r²SCAN+rVV10", "program": "our DFT code", "energy_above_hull_meV_per_atom": 7, "magnetic_order": "none"}, "notes_on_the_results": {"notes": ["Charges from +1 to −1 were calculated, in a supercell of 48 atoms whose images lie 11.7 Å apart. There, at one mean-value k-point, away from Γ, VASP relaxed ten defect structures with PBEsol, and then, with r²SCAN+rVV10, the best at each charge that the defect held. A relaxation stops, often at its first step in the second functional, once it is predicted to gain under 4 meV more in the first or 8 meV in the second, and that gain is counted. One that runs out of steps may have up to 50 meV left. The size correction (after Kumagai and Oba) uses a static permittivity of 14.4 to 15.1 by axis, from our DFT code's perturbation theory with r²SCAN. That functional gives this crystal a direct gap of only 0.32 eV, so the permittivity is a rough one, from a coarse k-mesh that avoids the points of high symmetry.", "Aligned by the mean electrostatic potential, HSE06's valence-band top lies 0.14 eV below r²SCAN+rVV10's, and its conduction-band bottom 0.20 eV above r²SCAN+rVV10's, whose gap is 0.31 eV with the supercell's settings. These values leave out spin–orbit coupling, which narrows the ground state's gap by 0.22 eV. Unless it is said below, a deep level stays put while those edges move, so its depth changes by that edge's shift.", "The level (+1/0) is shallow: no deeper state of its electron was found by a search that began in PBEsol, and a hydrogen-like model with a calculated band mass of 0.052 free-electron masses binds it by under 0.01 eV.", "At a charge of +1, it has 4 Sb at 2.83 Å, where In had 4 Sb at 2.81 Å.", "These energies put the crystal 7 meV per atom above its competing phases of other formulas, which is within the functional's error, so it is taken as level with them, which narrows the chemical potentials' range or fixes them.", "With the Fermi level at the valence-band top, the formation energy is 2.10 eV at a charge of −1. By these runs that charge is never stable, and in a larger cell the defect may not keep it.", "With the Fermi level less than 0.07 eV above the valence-band top its energy is below zero, so it would form until it had pushed the Fermi level back.", "With so narrow a gap in r²SCAN the bands are far from parabolic, so the band mass is rough, and so is a shallow level's depth. Only the nearest neighbours are listed, so longer bonds may be left out.", "The remaining notes are on the crystal's structure and ground state.", "In r²SCAN+rVV10, a gap as narrow as this crystal's is often half the real one, or less."]}, "run_times": {"this_property": ["Our DFT code, r²SCAN single point, 2 runs (12 atoms): 6 s (3×3×3 k-mesh) and 38 s (5×5×5 k-mesh) on 4 vCPUs.", "Our DFT code, r²SCAN single point with band energies, 4 runs (12 atoms, 4×4×4 k-mesh): from 13 s (bands at 4 k-points) to 68 s (bands at 94 k-points) on 4 vCPUs, summing to 1.9 min.", "Our DFT code, HSE06 single point with band energies (12 atoms, 36 k-points, bands at 1 k-point): 3.6 min on 16 vCPUs (Intel Xeon).", "Our DFT code, r²SCAN DFPT permittivity and Born charges with their ground state (12 atoms, 3×3×3 k-mesh): 8.5 min on 4 vCPUs (AMD EPYC 9R45).", "Our DFT code, r²SCAN DFPT Γ-point phonons with their ground state (12 atoms, 3×3×3 k-mesh): 3.0 min on one H100 GPU.", "pydefect, finite-size charge corrections, 9 runs: 2 to 3 s each on 4 vCPUs (AMD EPYC), summing to 20 s.", "Its runs, timed or not, include those on the perfect crystal, and any on an element, but not those behind its hull of competing phases."]}}